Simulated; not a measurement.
{"film": "amorphous InGaZnO₄ of low density (4.75 g/cm³)", "defect": "one H in an oxygen vacancy", "method": "Plane-wave PAW DFT in VASP 6.6.1, with the potentials In_d, Ga_d_GW, Zn, O and H, at 450 eV, in a periodic amorphous cell of about 72 metal atoms, made self-consistent at the one k-point (¼, ¼, ¼). Each run begins with a rough one in PBEsol, which in a charged cell gives a BRMIX warning, as it starts from neutral atoms. Every run is a single point at a structure that r²SCAN relaxed in our DFT code, in a cell that a learned potential had quenched. A defect's structure is a minimum from a search about one site. It needn't be the lowest there, nor its charge the stable one. The cell has one defect for about 100 O, and a uniform background cancels any charge. Its O are matched to the perfect film's by the least movement, which also names any vacant site, and a distance from the defect is from the nearest of that site and its H. r²SCAN and LAK are meta-GGAs, and HSE06 is a screened hybrid. A quadrupole coupling, as NMR sees it, is C_Q = eQV_zz/h, where V_zz is the largest principal value in size of the electric field gradient at the nucleus, with the atoms at rest and no spin. η is that tensor's asymmetry, from 0 to 1, and near 1 the sign of C_Q means little. Q is 2.85783 for ²H, −25.58 for ¹⁷O, 772 for ¹¹⁵In, 107 for ⁷¹Ga and 122 for ⁶⁷Zn, in mb (Pyykkö, Mol. Phys. 116, 1328, 2018), the last good to 8%. The cores are frozen, so their polarisation is left out. The atoms described are any H, any hydroxyl's O, the nearest metal to any H on metal and, where electrons are trapped, the nearby metal or pair of metals whose spheres gain most s electrons in r²SCAN. Beside an H, those must also match the metals that hold the electrons in our DFT code. If that leaves no O or no metal, the most changed one is added, which is that within 4 Å whose 1s level the defect moves most, up or down. In, Ga and Zn count as bonded to O within 2.65, 2.35 and 2.5 Å, and to H within 2.45, 2.2 and 2.25, and H to O within 1.3.", "film's_making": "The film is modelled by 8 cubic, periodic and stoichiometric cells of 168 atoms, with no surface and no hydrogen of their own. A learned potential cooled each from a melt, at 10 K/ps from 1,900 to 700 K, in a swollen box that it then released, which left it less dense, with wider voids. r²SCAN relaxed the cells to zero pressure, though a cube keeps a shear stress of about 1 GPa, and aged them: it put a vacancy (neutral, and +2) or a proton at each O, or a hydride beside each metal atom, relaxed, undid that and relaxed again, and kept any form that was over 0.04 eV lower with no O–O or metal–metal bond. A wider search can still find lower ones. A sputtered or ALD film isn't made so, and its structure may differ.", "known_errors": "Against PySCF's r²SCAN with all electrons in 11 small molecules, the gradients at In, Ga and Zn were on average 10 to 12% too small with the usual potentials, and 2 to 4% with semicore ones, which free the next s and p shells. With either they were about 4% too small at O, and 3% too large at H. In four cells of amorphous InGaZnO₄, semicore potentials raised In's by 10%, Ga's by 9% and Zn's by 4%. No value here is corrected for that. In five defects' cells with the usual potentials, a cutoff of 600 eV or four k-points moved an element's in r²SCAN by under 1% on average. No larger cell was tried, and no second code has repeated a film.", "lab_check": "Against seven measured couplings of Zn, Ga and O in crystalline oxides and hydroxides, r²SCAN's median miss was 20%, which misses our bar of 15%, LAK's 20% and HSE06's 18%. r²SCAN's were 20 to 26% too small at three Ga, 43% at the one Zn, and up to 17% too large at three O. With semicore potentials, which we tried afterwards, its median miss was 18%. We found none at In or H, or in a film.", "series": "Quadrupole couplings: single H atoms in oxygen vacancies in amorphous InGaZnO₄ of low density (4.75 g/cm³)", "cell": {"name": "cell 6, site 164", "atoms_with_no_defect": "In24 Ga24 Zn24 O96", "side_Å": 13.84, "film's_density_g/cm³": 4.75}, "charge": "−1", "hydrogen_is": "H on metal", "metals_about_the_vacant_site_in_the_perfect_film": "In3", "atoms_within_4_Å_of_the_defect_or_described_below,_by_their_numbers_in_this_cell,_xyz_in_Å": "the vacant site: -0.50 -0.19 0.21; H 167: 0.00 0.00 0.00; In 20: 0.60 1.61 -0.64; In 17: 0.11 -0.53 2.04; O 157: -1.81 -1.28 1.59; In 16: -2.47 0.56 0.84; O 155: 2.20 0.17 1.43; O 125: -1.12 1.19 2.40; O 144: -1.49 2.27 -0.25; O 122: 2.31 0.76 -1.67; O 112: -0.87 -3.02 -0.59; O 138: -0.19 1.44 -2.66; Ga 39: 0.93 -3.01 0.00; O 114: 1.18 -2.41 1.69; O 118: 2.19 -2.19 -1.13; O 74: 1.44 2.86 0.87; O 161: -1.42 -1.23 -2.86; Zn 56: 0.19 -0.40 -3.35; In 7: 3.34 -0.49 -0.34; O 103: -3.86 -0.21 -0.52; In 13: -2.17 -3.34 1.12; Ga 40: 2.86 1.93 1.69; Ga 46: -1.44 -3.03 -2.36; In 2: -2.59 -2.85 3.95", "about_this_form": ["In r²SCAN this form's highest filled level lies over the conduction edge or within 0.3 eV of it, so in a larger cell the band may take its electrons.", "Its H is bonded as at charge +1, and metals nearby trap the two further electrons. Except in Ga-rich films with no In, such forms nearly always lie over their site's form at +1 in HSE06, even with the Fermi level at the conduction edge."], "nuclei": [{"nucleus": "²H of atom 167", "is": "an H on metal", "neighbours_(and_how_many_O_each_metal_has)": "In at 1.83 Å (5 O), In at 2.11 Å (5 O); nearest O at 2.63 and 2.73 Å", "C_Q_MHz": {"r²SCAN": 0.046, "LAK": 0.048, "HSE06": 0.047}, "η": {"r²SCAN": 0.15, "LAK": 0.14, "HSE06": 0.16}}, {"nucleus": "¹⁷O of atom 157", "is": "the most changed O within 4 Å", "neighbours_(and_how_many_O_each_metal_has)": "In at 2.10 Å (5 O), In at 2.11 Å (5 O), In at 2.14 Å (4 O)", "from_the_defect_Å": 2.19, "in_the_perfect_film": "In at 2.03 Å (4 O), In at 2.05 Å (5 O), In at 2.15 Å (6 O)", "moved_from_there_Å": 1.2, "in_the_perfect_film_in_r²SCAN": {"C_Q_MHz": 5.92, "η": 0.27}, "C_Q_MHz": {"r²SCAN": 3.68, "LAK": 3.37, "HSE06": 3.88}, "η": {"r²SCAN": 0.5, "LAK": 0.49, "HSE06": 0.44}}, {"nucleus": "¹¹⁵In of atom 20", "is": "the nearest metal to an H on metal", "neighbours": "O at 2.14, 2.17, 2.17, 2.22 and 2.52 Å; H at 1.83 Å; nearest metal Zn at 2.99 Å", "from_the_defect_Å": 1.83, "in_the_perfect_film": "O at 2.08, 2.15, 2.15, 2.19 and 2.24 Å; nearest metal Zn at 3.07 Å", "moved_from_there_Å": 0.2, "in_the_perfect_film_in_r²SCAN": {"C_Q_MHz": 141, "η": 0.55}, "C_Q_MHz": {"r²SCAN": 86, "LAK": 86, "HSE06": 89}, "η": {"r²SCAN": 0.47, "LAK": 0.45, "HSE06": 0.44}}, {"nucleus": "¹¹⁵In of atom 2", "is": "a metal with a share of the trapped electrons", "neighbours": "O at 2.04, 2.19, 2.32 and 2.40 Å; nearest metal In at 2.90 Å", "from_the_defect_Å": 5.04, "in_the_perfect_film": "O at 2.00, 2.06, 2.13, 2.20 and 2.43 Å; nearest metal Zn at 3.13 Å", "moved_from_there_Å": 0.25, "s_electrons_gained_in_r²SCAN": 0.11, "in_the_perfect_film_in_r²SCAN": {"C_Q_MHz": -343, "η": 0.6}, "C_Q_MHz": {"r²SCAN": -377, "LAK": -383, "HSE06": -407}, "η": {"r²SCAN": 0.71, "LAK": 0.67, "HSE06": 0.69}}, {"nucleus": "¹¹⁵In of atom 13", "is": "a metal with a share of the trapped electrons", "neighbours": "O at 2.12, 2.14, 2.16 and 2.33 Å; nearest metal In at 2.90 Å", "from_the_defect_Å": 3.68, "in_the_perfect_film": "O at 2.03, 2.05, 2.06 and 2.08 Å; nearest metal Ga at 3.29 Å", "moved_from_there_Å": 0.53, "s_electrons_gained_in_r²SCAN": 0.08, "in_the_perfect_film_in_r²SCAN": {"C_Q_MHz": -100, "η": 0.94}, "C_Q_MHz": {"r²SCAN": 119, "LAK": 121, "HSE06": 132}, "η": {"r²SCAN": 0.58, "LAK": 0.68, "HSE06": 0.7}}], "other_atoms_within_4_Å": {"columns": "the atom (and its neighbours), its distance from the defect in Å, C_Q in MHz in the perfect film in r²SCAN, the same here in r²SCAN, LAK and HSE06, and η here in r²SCAN", "rows": ["In 17 (5 O and 1 H, was 6 O) 1.96 -212 -219 -216 -234 0.98", "In 16 (5 O) 2.20 -257 335 331 355 0.67", "O 155 (In3Ga) 2.63 1.33 0.95 0.90 1.02 0.79", "O 125 (In2Zn) 2.66 4.11 4.41 4.08 4.63 0.21", "O 144 (In3Zn) 2.69 1.86 1.96 1.92 1.98 0.53", "O 122 (In2Zn2) 2.95 -2.79 -2.17 -2.09 -2.22 0.90", "O 112 (InGa2) 2.97 6.75 6.51 6.08 6.70 0.25", "O 138 (In3Zn) 3.03 2.74 2.38 2.28 2.43 0.50", "Ga 39 (4 O) 3.15 17.9 -14.9 -14.9 -15.5 0.83", "O 114 (In2Ga) 3.15 -4.36 -3.90 -3.64 -4.04 0.92", "O 118 (InGaZn) 3.30 3.83 3.94 3.66 4.08 0.73", "O 74 (In2Ga) 3.32 5.33 5.57 5.17 5.84 0.52", "O 161 (Ga2Zn) 3.37 5.96 5.73 5.31 5.91 0.34", "Zn 56 (3 O) 3.38 50.7 50.8 51.6 51.6 0.65", "In 7 (6 O) 3.39 242 -248 -245 -260 0.71", "O 103 (In3) 3.43 5.31 5.33 4.88 5.65 0.43", "Ga 40 (4 O) 3.84 -21.1 -22.7 -22.8 -23.8 0.36", "Ga 46 (4 O) 3.95 9.6 -8.0 -7.9 -8.3 0.74"]}, "run_times": ["r²SCAN ground state, with core levels and field gradients, in VASP, 2 runs (168 atoms): 654 to 1,453 s each on 16 vCPUs (Intel Xeon).", "LAK ground state, with core levels and field gradients, in VASP (168 atoms): 791 s on 16 vCPUs (AMD EPYC).", "HSE06 ground state, with core levels and field gradients, in VASP (168 atoms): 2,274 s on 16 vCPUs (AMD EPYC)."]}